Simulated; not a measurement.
{"formula": "CuV2(NH3)2O6", "space_group": "P2/c", "property": "magnetic ground state among collinear orders", "method": {"name": "r²SCAN+U (U = 3 eV on Cu and 1 eV on V)", "program": "dft", "known_error": "It can choose the wrong order, or give one to a crystal that really has none, and on three antiferromagnets of divalent Cu in our tests, r²SCAN with a U made the strongest coupling 1.3 to 1.9 times the measured one. Its competing phases and elements may have used any of our builds. Put on one zero, their energies agreed within 0.13 meV per atom in nine of ten, but about one magnetic run in fifty ended in another state."}, "notes": ["The moments are spins alone, and a site's is that within a sphere whose radius is about 0.4 of its atom's shortest bond.", "A label such as O3 counts that element's sites, in the structure's order.", "In our tests on ten oxides and oxychlorides of divalent Cu, the gap in r²SCAN with a U missed measured ones by 0.4 eV on average, and was from 1.0 too narrow to 0.4 too wide."], "caution": "Some of these results are doubtful; see the notes after them.", "values": {"magnetic_order": "antiferromagnetic", "kind_of_order_is_decided_in_this_method": false, "net_moment_μB_per_formula_unit": 0.0, "site_moments_μB": {"Cu": [0.69, -0.69], "O3": [0.05, -0.05]}, "list_of_orders": [{"order": "spins opposed in all of the Cu–Cu pairs at 5.53 Å and half at 5.61 Å", "energy_meV_per_magnetic_atom": -0.4}, {"order": "the ground state's order (spins opposed in all of the Cu–Cu pairs at 5.53 Å and none at 5.61 Å)", "energy_meV_per_magnetic_atom": -0.4}, {"order": "spins opposed in all of the Cu–Cu pairs at 5.53 Å and all at 5.61 Å", "energy_meV_per_magnetic_atom": -0.4}, {"order": "spins opposed in half of the Cu–Cu pairs at 5.53 Å and all at 5.61 Å", "energy_meV_per_magnetic_atom": -0.3}, {"order": "parallel spins", "energy_meV_per_magnetic_atom": 0}]}, "structure": {"cell": {"a": 5.612, "b": 5.603, "c": 11.051, "beta": 91.26}, "sites": [["Cu", "2a", 0, 0, 0], ["V", "4g", 0.235, 0.4539, 0.1595], ["O", "2e", 0, 0.5646, 0.25], ["O", "2f", 0.5, 0.4883, 0.25], ["O", "4g", 0.1913, 0.1638, 0.1267], ["O", "4g", 0.2485, 0.3857, 0.5378], ["N", "4g", 0.2598, 0.0596, 0.8851], ["H", "4g", 0.2122, 0.0233, 0.7975], ["H", "4g", 0.3158, 0.232, 0.8894], ["H", "4g", 0.4025, 0.0455, 0.4062]], "relaxed_in": "r²SCAN+U (U = 3 eV on Cu and 1 eV on V)", "starting_structure": "a calculated one from the Open Quantum Materials Database"}, "ground_state": {"method": "r²SCAN+U", "program": "dft", "energy_above_hull_meV_per_atom": 67}, "notes_on_the_results": {"notes": ["By their coarse meshes of k-points, the list's energies can be several meV off.", "The lowest orders that were compared lie within 1 meV per magnetic atom of each other, so in this method the crystal would order only below about 10 K, if at all, unless other pairs of spins couple more strongly.", "The crystal's relaxation began in space group Pc with 34 atoms in the primitive cell, and ended within 0.03 Å of the higher symmetry of space group P2/c.", "The lowest calculated mixture of competing phases rests on the fitted energy of Cu, with which that metal's compounds are usually off by 0.1 eV for each of its atoms, and seldom by over 0.3. Alloys and other metal-rich compounds of Cu are left out in r²SCAN+U, and one of them might lower the mixture.", "The magnetic order is undecided, since the lowest states are too close to rank with confidence. One of them has a net moment of 1.0 μB per formula unit, and the values are for another. Spins are opposed in all of the Cu–Cu pairs at 5.53 Å and in none at 5.61 Å. The spins form alternating (001) layers, 5.5 Å apart.", "This is the lowest state found from 13 collinear starts. The list's distances and energies, per Cu, are from rougher runs with fewer k-points, on the structure relaxed from parallel spins. With the two compared states relaxed and with the full k-points, this state lies 0.4 meV per Cu below parallel spins. The gap depends on the order: in r²SCAN+U and on the same k-points, another state, with a net moment of 1.0 μB per formula unit, has a gap that is 0.11 eV narrower. The list leaves out further states, from −0.2 up.", "The electrons with a U may settle in several states, and this is the lowest that a search found in this cell."]}}